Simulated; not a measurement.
{"formula": "Fe4Al13", "space_group": "C2/m", "property": "a calculation that gave no result", "of": "relaxed structure and ground state", "method": {"name": "PBE0", "program": "dft", "in_general": "The crystal is relaxed with density functional theory in a plane-wave PAW code, using PBE0, a hybrid functional with a quarter of exact exchange, with spin. DFT starts from a learned potential's guess (PET-MAD or PET-OMat) where that lies near the starting structure, and from the starting structure too where the guess goes far. A few collinear magnetic orders are tried wherever a moment survives, and the relaxation keeps the starting symmetry unless such an order lowers it. All this is at 0 K, for perfectly ordered crystals, without zero-point energy, spin–orbit coupling, a Hubbard U or long-range dispersion forces. Here r²SCAN relaxes each crystal first and searches its magnetic orders. PBE0 then relaxes it again on a coarser k-mesh, and its energy is corrected to the usual mesh by the change that r²SCAN shows between the two. In HSE06, where we tested it, that leaves an error of about 2 meV per atom in an insulator, and up to 20 in a metal. Where both functionals give a crystal no moments and a gap of over 0.15 eV, and r²SCAN shows that the coarser mesh displaces its structure, that is corrected in the same way."}, "notes": ["Its times may leave out other runs that it had begun."], "structure": {"relaxed_in": null, "starting_structure": "a calculated one from the Materials Project", "before_relaxation": {"space_group": "C2/m", "cell": {"a": 15.302, "b": 7.987, "c": 12.301, "beta": 107.75}, "sites": [["Fe", "4i", 0.0967, 0, 0.5145], ["Fe", "4i", 0.0979, 0, 0.8763], ["Fe", "4i", 0.4092, 0, 0.5121], ["Fe", "4i", 0.4154, 0, 0.118], ["Fe", "8j", 0.1806, 0.2944, 0.2231], ["Al", "2a", 0, 0, 0], ["Al", "4h", 0, 0.251, 0.5], ["Al", "4i", 0.0206, 0, 0.6709], ["Al", "4i", 0.1748, 0, 0.2184], ["Al", "4i", 0.1942, 0, 0.7283], ["Al", "4i", 0.2599, 0, 0.544], ["Al", "4i", 0.263, 0, 0.9627], ["Al", "4i", 0.4147, 0, 0.7135], ["Al", "4i", 0.426, 0, 0.9202], ["Al", "4i", 0.434, 0, 0.3266], ["Al", "8j", 0.0072, 0.2342, 0.1689], ["Al", "8j", 0.1318, 0.2133, 0.3906], ["Al", "8j", 0.1376, 0.2186, 0.0223], ["Al", "8j", 0.1778, 0.2797, 0.8352], ["Al", "8j", 0.1853, 0.2827, 0.6111]]}}, "notes_on_the_results": {"notes": ["The electrons did not reach self-consistency."]}, "run_times": {"this_calculation": ["The learned potential PET-OMat, first guess at the structure, which DFT may not use (51 atoms): 12 s on 4 vCPUs (AMD EPYC).", "r²SCAN single point, 10 runs (51 atoms): from 15 s (64 k-points, light settings) to 4.7 min (48 k-points, spin-polarised, light settings) on 16 vCPUs, summing to 14 min.", "r²SCAN relaxation, 3 runs (51 atoms): from 28 s (72 k-points, 5 steps) to 2.0 min (64 k-points, spin-polarised, 7 steps) on 16 vCPUs (AMD EPYC), summing to 4.2 min.", "r²SCAN single point, 2 runs (51 atoms, 64 k-points, spin-polarised, light settings): 4.6 to 7.7 min each on 32 vCPUs (AMD EPYC).", "r²SCAN single point, 12 runs (51 atoms, spin-polarised, light settings): from 2.5 min to 40 min (both of those: 64 k-points) on 16 vCPUs, summing to 2.5 h.", "PBE0 single point, 4 runs (51 atoms, 9 k-points): from 5.7 min to 1.7 h (spin-polarised) on 16 vCPUs (AMD EPYC), summing to 3.4 h.", "PBE0 single point, with its SCF unconverged, 2 runs (51 atoms, 9 k-points, spin-polarised): 2.9 to 6.7 min each on 16 vCPUs (AMD EPYC).", "PBE0 relaxation, with its SCF unconverged, 2 runs (51 atoms, 9 k-points, spin-polarised): 2.8 to 4.2 min each on 16 vCPUs (AMD EPYC).", "Together these used 110 vCPU-hours."]}}